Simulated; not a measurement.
{"formula": "CaFe6Al6", "space_group": "Immm", "property": "magnetic ground state among collinear orders", "method": {"name": "r²SCAN", "program": "dft", "known_error": "On metals of V to Ni other than oxides and halides in our tests, it told rightly whether a magnet has a net moment or is an antiferromagnet in 82 of 96, made strong magnets' net moments 14% too large on average, and gave moments to 13 of 22 that have no magnetic order. Its competing phases and elements may have used any of our builds. Put on one zero, their energies agreed within 0.13 meV per atom in nine of ten, but about one magnetic run in fifty ended in another state."}, "notes": ["The moments are spins alone, and a site's is that within a sphere whose radius is about 0.4 of its atom's shortest bond.", "A label such as Fe1 counts that element's sites, in the structure's order.", "Moments that are too large can reverse the polarisation's sign, as they do in iron.", "r²SCAN puts the magnetic metals Cr, Fe and Co too low in energy beside many of their compounds, so one that has been made can seem unstable, most of all where that element is among its competing phases.", "In our tests r²SCAN made most magnetic metals' net moments too large, a few by over half. A weak moment can be several times too large, and even a large one may not be real."], "caution": "Some of these results are doubtful; see the notes after them.", "structure": {"cell": {"a": 4.977, "b": 8.593, "c": 8.639}, "sites": [["Ca", "2a", 0, 0, 0], ["Fe", "4h", 0, 0.2571, 0.5], ["Fe", "8k", 0.25, 0.25, 0.25], ["Al", "4g", 0, 0.3339, 0], ["Al", "4i", 0, 0, 0.3461], ["Al", "4j", 0.5, 0, 0.1931]], "relaxed_in": "r²SCAN", "starting_structure": "a calculated one from the Alexandria database"}, "values": {"magnetic_order": "ferromagnetic", "kind_of_order_is_decided_in_this_method": true, "net_moment_μB_per_formula_unit": 11.84, "magnetisation_T": 0.75, "site_moments_μB": {"Ca": -0.12, "Fe1": 2.31, "Fe2": 2.2, "Al1": -0.09, "Al2": -0.09, "Al3": -0.09}, "spin_polarisation_at_fermi_level_percent": -8, "list_of_orders": [{"order": "parallel spins", "energy_meV_per_magnetic_atom": 0}, {"order": "spins opposed in none of the Fe2–Fe2 pairs at 2.49 Å, none of the Fe1–Fe2 pairs at 2.49 Å and all of the Fe1–Fe1 pairs at 4.18 Å", "energy_meV_per_magnetic_atom": 10.8}, {"order": "spins opposed in half of the Fe2–Fe2 pairs at 2.49 Å, 1/4 of the Fe1–Fe2 pairs at 2.49 Å and none of the Fe1–Fe1 pairs at 4.18 Å", "energy_meV_per_magnetic_atom": 86}, {"order": "spins opposed in all of the Fe2–Fe2 pairs at 2.49 Å, half of the Fe1–Fe2 pairs at 2.49 Å and none of the Fe1–Fe1 pairs at 4.18 Å", "energy_meV_per_magnetic_atom": 233}]}, "ground_state": {"method": "r²SCAN", "program": "dft", "energy_above_hull_meV_per_atom": 31}, "notes_on_the_results": {"notes": ["By their coarse meshes of k-points, the list's energies can be several meV off.", "The polarisation is averaged over about 0.1 eV, and is negative since it favours the minority spin.", "This is the lowest state found from 18 collinear starts. The list's distances and energies, per Fe, are from rougher runs with fewer k-points, on the structure relaxed from parallel spins. With the two compared states relaxed and with the full k-points, the best other state lies 11.4 meV per Fe higher. The list leaves out further states, from +95 up."]}}